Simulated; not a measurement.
{"formula": "Y6Zn5Sn", "space_group": "Immm", "property": "Mössbauer parameters", "of": {"nucleus": "119Sn"}, "method": {"name": "r²SCAN", "program": "dft", "known_error": "In our tests its isomer shifts missed 27 measured ones by 0.12 mm/s on average, and its splittings were typically a quarter off, and too large for tin(II)."}, "notes": ["The parameters are for atoms at rest. Velocities are for the γ ray of 23.87 keV. The splitting has the sign of eQVzz, for the excited level's tabulated quadrupole moment Q of −132 mb (Stone, IAEA, INDC(NDS)-0833, 2021).", "The isomer shift is against CaSnO₃ or SnO₂, from the density at the nucleus by a straight line that is fitted to the measured shifts of 27 sites. How well it ranks similar crystals hasn't been tested.", "Spin–orbit coupling is left out, which can move the gradients at and beside Sn. In our tests it moved some heavy elements' by next to nothing, and Bi's in Bi₂Se₃ by over half."], "values": {"sites": {"Sn": {"isomer_shift_mm_per_s": 1.85, "quadrupole_splitting_mm_per_s": -0.07, "Vzz_1e21_V_per_m2": 0.85, "asymmetry": 0.49, "Vzz_axis": "along b"}}}, "structure": {"cell": {"a": 5.09, "b": 7.192, "c": 15.3}, "sites": [["Y", "4g", 0, 0.24, 0], ["Y", "8l", 0, 0.2548, 0.3297], ["Zn", "2b", 0, 0.5, 0.5], ["Zn", "4i", 0, 0, 0.1679], ["Zn", "4j", 0.5, 0, 0.3291], ["Sn", "2c", 0.5, 0.5, 0]], "relaxed_in": "r²SCAN", "starting_structure": "a calculated one from the Alexandria database"}, "ground_state": {"method": "r²SCAN", "program": "dft", "energy_above_hull_meV_per_atom": 45, "magnetic_order": "none"}, "notes_on_the_results": {"notes": ["At Sn, a coarser mesh of k-points changes the quadrupole splitting by 0.01 mm/s.", "By Löwdin's projections, Sn's valence shell holds 1.38 s and 3.46 p electrons, of which the p orbital along the axis of Vzz holds 1.14 electrons, and the two across it 1.16 each on average. These counts move charge from anions to cations, so they compare only between sites with like neighbours, and to about 0.03 electron. In our tests an imbalance of under 0.2 electron followed the gradient poorly. In a few test crystals an s electron was worth about +3.6 mm/s of shift, and a p electron −0.4."]}, "run_times": {"this_property": ["r²SCAN single point with electric field gradients, 2 runs (12 atoms): 11 s (320 k-points) and 16 s (648 k-points) on 16 vCPUs (AMD EPYC).", "r²SCAN single point (12 atoms, 320 k-points): 14 s on 16 vCPUs (AMD EPYC).", "Together these used 11 vCPU-minutes."]}}